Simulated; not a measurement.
{"formula": "Cs2Ca2NpO6", "space_group": "C2/m", "property": "electric field gradients and quadrupole couplings", "method": {"name": "r²SCAN+U (U = 1 eV on Np)", "program": "dft", "known_error": "In our tests on 74 crystals, none a known magnet or with a U, 83 quadrupole couplings lay typically 10% from the measured ones, but small ones can be far off, and in four salts with nearly degenerate d orbitals Fe's Mössbauer splittings were mostly 1.6 to 3 times too large."}, "notes": ["The gradients are for atoms at rest. Vzz is the tensor's principal value of largest size. A coupling is the size of eQVzz/h, for the isotope's tabulated quadrupole moment Q (Stone, IAEA, INDC(NDS)-0833, 2021). A site's number counts its element's sites in the structure's order.", "Spin–orbit coupling is left out, which can move the gradients at and beside Np. In our tests it moved some heavy elements' by next to nothing, and Bi's in Bi₂Se₃ by over half.", "The gradients are those of the magnetic state, whose order, uneven filling of the orbitals or slight distortion can give a site a gradient or an asymmetry that the structure's symmetry forbids. Where it makes a site's atoms differ, the largest is given. An NQR line leaves out the hyperfine field of that order, which would split it.", "The remaining notes are on the crystal's structure and ground state.", "The ground state's moments on neptunium are the spins alone, without the orbital moments that spin–orbit coupling brings. The real moments on neptunium, and their order, may be quite different, or they may vanish.", "With spin–orbit coupling a gap in r²SCAN+U is usually too narrow, so it needn't be nearer the real one than the gap without.", "r²SCAN+U can choose the wrong magnetic order, or give one to a crystal that really has none."], "caution": "The crystal's structure or ground state is in some doubt; see the notes after the results.", "structure": {"cell": {"a": 6.059, "b": 10.32, "c": 7.243, "beta": 107.59}, "sites": [["Cs", "4g", 0, 0.1709, 0], ["Ca", "4h", 0, 0.3353, 0.5], ["Np", "2c", 0, 0, 0.5], ["O", "4i", 0.2351, 0, 0.3413], ["O", "8j", 0.2014, 0.1501, 0.6581]], "relaxed_in": "r²SCAN+U (U = 1 eV on Np)", "starting_structure": "a calculated one from the Alexandria database"}, "values": {"sites": {"Cs": {"Vzz_1e21_V_per_m2": -17.9, "asymmetry": 0.13, "isotope": "133Cs", "quadrupole_coupling_size_MHz": 1.49, "highest_NQR_line_MHz": 0.318}, "Ca": {"Vzz_1e21_V_per_m2": 3.49, "asymmetry": 0.11, "isotope": "43Ca", "quadrupole_coupling_size_MHz": 3.44, "highest_NQR_line_MHz": 0.736}, "Np": {"Vzz_1e21_V_per_m2": null}, "O1": {"Vzz_1e21_V_per_m2": 2.39, "asymmetry": 0.21, "Vzz_axis": "towards a neighbouring Np", "isotope": "17O", "quadrupole_coupling_size_MHz": 1.48, "highest_NQR_line_MHz": 0.441}, "O2": {"Vzz_1e21_V_per_m2": 2.44, "asymmetry": 0.18, "Vzz_axis": "towards a neighbouring Np", "isotope": "17O", "quadrupole_coupling_size_MHz": 1.51, "highest_NQR_line_MHz": 0.45}}}, "ground_state": {"method": "r²SCAN+U", "program": "dft", "energy_above_hull_meV_per_atom": 52, "magnetic_order": "ferromagnetic", "kind_of_order_is_decided_in_this_method": false}, "notes_on_the_results": {"notes": ["In 10²¹ V/m², Vzz comes out as +41.5 (asymmetry 0.16) at Np. That isn't given as a value, since the f shell may be partly filled, and this calculation can't be relied on for which of its orbitals are filled.", "By Löwdin's projections, O1's p orbital along the axis of Vzz holds 1.55 electrons, and the two across it 1.65 each on average; O2's p orbital along the axis of Vzz holds 1.54 electrons, and the two across it 1.65 each on average. These counts move charge from anions to cations, so they compare only between sites with like neighbours, and to about 0.03 electron. In our tests an imbalance of under 0.2 electron followed the gradient poorly.", "The remaining notes are on the crystal's structure and ground state.", "The magnetic order is undecided, since the lowest states are too close to rank with confidence.", "The electrons with a U may settle in several states, and this is the lowest that a search found in this cell."]}, "run_times": {"this_property": ["r²SCAN+U single point with electric field gradients (11 atoms, 192 k-points, spin-polarised): 43 s on 16 vCPUs (Intel Xeon).", "r²SCAN+U single point (11 atoms, 192 k-points, spin-polarised): 33 s on 16 vCPUs (Intel Xeon).", "Together these used 20 vCPU-minutes."]}}